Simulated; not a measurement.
{"material": "amorphous SiO₂/largely crystalline HfO₂ with an oxide layer of 75% Al and 25% V", "family": "dipole layers between amorphous silica and largely crystalline hafnia", "design": {"dopant": "V", "codopant": "Al", "share": 75}, "added_cations_1e14_per_cm2": {"Al": 5.44, "V": 1.81}, "method": "Learned potentials made this structure. NEP89 quenched the two films, and PET-MAD relaxed them, and then, with every mass set to 25 u, melted the middle of the stack at 5000 K, held it at 3200 K for 4.5 ps, cooled it to 1400 K in 9 ps and then to 100 K, and relaxed it. r²SCAN at 500 eV (PAW, Γ point, dipole correction) then relaxed it for up to 12 steps, towards 0.12 eV/Å. Atoms tagged 0 stayed where the potentials put them, and those tagged 2 moved as one body. The undoped stacks' and crystalline oxides' values were calculated beforehand in the DFT code, with the same PAW files. A threshold shift is the vacuum step of a blank, which is the same stack with a layer of HfO₂, less this stack's.", "check_against_measurements": "This method missed its check: for six elements, differences between mean shifts were 0.32 V off, where 0.25 was allowed and predicting no change gives 0.44. That supports a large change's direction, and not its size. The other quantities are unchecked. Measured with Al alone, in other stacks: +40 mV for each 10¹⁴/cm² (Suarez-Segovia et al., IEEE Electron Device Letters), and +0.12 V for 0.56 nm of its oxide (Zheng et al., IEEE Transactions on Electron Devices, 2022). No measured shift was compared for V.", "limits": "There is no silicon channel, gate metal or fixed charge, and the layer was put at the interface by hand. The potentials have no explicit long-range electrostatics. PET-MAD's energies favour large dipoles more than r²SCAN's do, so it probably exaggerates differences between layers. The slab's free faces can set its gap. The melt's height is fixed by an assumed volume for each oxide, which the added thickness mostly repeats.", "note": "This is one small glass. Its step scatters from glass to glass by 0.6 to 1.2 V, depending on the layer, so only the mean of many is a prediction. A state's shares are as the DFT code divides it among the atoms, and another division would give other shares.", "zero_of_the_shifts": "The blank only adds HfO₂ to HfO₂, which should shift nothing, yet its vacuum step lies 0.26 ± 0.05 V from that of the stack with no layer, for an unknown cause. So the zero of these shifts is unsure by about that much, and those from the blank were mostly more negative than the measured ones.", "threshold_shift_of_all_cells_V": {"mean": 0.284, "standard_error": 0.077, "cells": 127, "mean_from_the_stack_with_no_layer": 0.555}, "r2SCAN": {"vacuum_step_hafnia_less_silica_eV": -3.352, "slab_gap_eV": 1.696, "highest_filled_state_shares": {"Si": 0.05, "O": 0.95, "Hf": 0.0, "Al": 0.0, "V": 0.0}, "lowest_empty_state_shares": {"Si": 0.01, "O": 0.29, "Hf": 0.02, "Al": 0.0, "V": 0.68}, "threshold_shift_V": 1.435, "largest_force_left_eV_per_angstrom": 0.081, "dopants": {"Al": {"effective_coordination_number": 4.37, "oxygen_bond_angstrom": 1.804, "share_of_its_oxygens_on_Si": 0.35, "share_of_its_oxygens_on_Hf": 0.41}, "V": {"effective_coordination_number": 3.94, "oxygen_bond_angstrom": 1.708, "share_of_its_oxygens_on_Si": 0.62, "share_of_its_oxygens_on_Hf": 0.12}}, "Si_O_Si_bridges": 44, "oxygens_on_one_Si": 10, "O_O_bonds": 0}, "structure_from_the_learned_potentials": {"cell_angstrom": [10.5, 10.5, 29.0], "elements": "Si Si O O Si O Si O O O O O Si O O O Si O O O O Si O O Si O O O O O Si O O O O O O Si O O Si O O O Si O O O O O O Si O Si O O O Si O Si Si O Si Si Si Si Si O Si O Si O O O O Hf O Hf O O Hf O O Hf Hf Hf O Hf Hf O Hf O O O O O O O O Hf Hf O O O Hf Hf O Hf O O O O O Hf O O Hf Hf O O O Hf O O O O O Hf O O O Hf Hf O O O O Hf Hf Hf O O O O Al O O Al O V O O Al O Al O O Al O O V O O O O Al", "tags": "1110110010101001010011110011100110001110111001110010000001111010000001102221222211111211211112222121222122122211211222111121112111222122112121211111111111111111111111", "positions_angstrom": [[9.282, 6.953, 11.581], [1.292, 5.248, 11.133], [9.48, 7.694, 10.155], [8.092, 8.083, 7.911], [0.252, 2.946, 9.284], [9.216, 7.985, 12.815], [3.524, 4.917, 7.936], [3.116, 3.634, 6.992], [2.906, 1.197, 10.533], [4.098, 6.416, 5.445], [4.385, 5.465, 12.192], [0.769, 2.7, 6.015], [2.59, 0.686, 12.036], [2.774, 8.664, 6.414], [2.64, 6.227, 7.577], [7.472, 1.476, 9.983], [5.498, 5.743, 6.077], [0.704, 4.398, 9.875], [1.29, 6.825, 5.489], [4.812, 10.078, 6.009], [5.672, 5.865, 10.092], [4.071, 6.087, 10.599], [0.002, 5.932, 11.842], [4.945, 10.149, 10.791], [6.309, 0.128, 6.203], [5.06, 5.32, 7.583], [7.84, 8.028, 15.104], [4.96, 8.864, 13.23], [3.56, 4.81, 9.542], [6.863, 2.955, 7.646], [2.055, 2.389, 6.972], [5.025, 1.813, 9.168], [0.72, 0.142, 16.174], [10.346, 6.828, 7.83], [1.585, 2.335, 8.53], [8.13, 5.674, 8.924], [1.182, 1.299, 12.472], [5.048, 2.089, 13.284], [4.371, 3.432, 13.984], [6.619, 6.899, 6.021], [10.173, 1.976, 12.323], [10.196, 2.183, 10.641], [7.853, 6.215, 11.524], [3.594, 10.123, 8.444], [2.75, 7.057, 6.184], [2.044, 4.295, 12.322], [7.423, 3.902, 10.558], [2.719, 9.563, 12.045], [6.418, 1.572, 5.444], [9.166, 7.465, 5.589], [8.288, 2.135, 12.365], [3.431, 10.082, 6.837], [10.021, 4.987, 6.078], [7.791, 7.989, 6.303], [2.642, 0.963, 6.474], [6.151, 4.342, 5.469], [6.517, 0.387, 7.788], [4.265, 8.995, 11.774], [4.345, 7.697, 10.856], [4.139, 0.553, 9.689], [7.196, 2.488, 11.22], [9.66, 3.036, 7.999], [7.172, 5.447, 10.25], [9.029, 7.041, 8.75], [10.364, 6.546, 6.219], [6.956, 3.012, 6.013], [6.589, 1.735, 8.673], [8.534, 3.008, 5.616], [9.867, 3.431, 6.424], [2.376, 6.378, 10.861], [9.199, 7.606, 14.387], [7.341, 9.453, 5.75], [5.988, 7.271, 23.55], [8.381, 9.02, 21.543], [3.181, 0.27, 23.498], [5.607, 3.589, 18.237], [5.659, 2.021, 21.739], [9.798, 0.267, 22.028], [5.988, 0.271, 23.551], [3.131, 9.021, 21.541], [0.311, 7.132, 18.271], [4.358, 9.041, 18.035], [1.418, 2.3, 18.311], [3.01, 1.886, 19.439], [10.484, 3.73, 17.942], [7.132, 9.02, 23.128], [9.667, 8.932, 18.0], [8.129, 1.928, 19.397], [4.546, 7.27, 22.024], [6.908, 3.678, 19.727], [2.942, 9.043, 19.445], [4.261, 1.933, 17.853], [3.005, 5.723, 14.628], [5.659, 5.52, 21.738], [3.13, 2.021, 21.541], [0.739, 0.267, 23.554], [3.13, 5.524, 21.541], [5.564, 10.087, 15.872], [8.429, 3.771, 23.502], [8.04, 5.52, 19.41], [1.884, 5.517, 23.129], [5.988, 3.771, 23.552], [0.409, 9.019, 21.741], [3.779, 6.001, 17.604], [7.133, 5.52, 23.129], [1.884, 2.018, 23.128], [9.467, 3.732, 19.798], [7.133, 2.019, 23.129], [0.738, 3.768, 23.556], [3.179, 3.77, 23.497], [6.998, 7.282, 19.46], [1.295, 5.083, 18.637], [8.38, 2.021, 21.544], [5.508, 7.28, 17.928], [9.485, 6.003, 14.577], [3.18, 7.271, 23.5], [9.796, 7.268, 22.029], [4.547, 3.771, 22.024], [6.986, 0.182, 19.475], [8.281, 0.263, 15.481], [10.294, 3.458, 13.155], [2.98, 5.699, 19.442], [0.408, 5.518, 21.742], [4.323, 0.295, 19.848], [9.368, 5.593, 17.877], [9.478, 7.197, 19.932], [0.408, 2.018, 21.744], [5.538, 0.236, 17.977], [4.053, 3.82, 19.709], [1.764, 7.342, 19.683], [0.74, 7.268, 23.553], [1.885, 9.017, 23.128], [9.796, 3.768, 22.029], [0.213, 3.89, 15.903], [8.429, 7.27, 23.503], [8.43, 0.269, 23.501], [6.956, 8.981, 17.613], [8.194, 8.962, 19.379], [4.548, 0.272, 22.026], [0.353, 0.331, 18.247], [5.658, 9.021, 21.738], [9.513, 0.276, 19.879], [8.38, 5.522, 21.544], [4.984, 7.403, 15.925], [1.376, 8.872, 16.077], [1.786, 0.256, 19.726], [6.244, 1.564, 14.185], [7.971, 1.632, 14.197], [8.345, 3.291, 14.902], [3.406, 4.721, 13.322], [9.452, 1.902, 17.864], [1.389, 7.047, 16.544], [7.221, 9.425, 15.898], [9.671, 0.991, 13.661], [3.171, 6.831, 16.004], [3.747, 1.161, 13.099], [6.443, 5.372, 17.865], [9.961, 10.441, 15.004], [5.71, 2.465, 11.85], [1.62, 9.131, 17.88], [9.706, 4.226, 14.585], [2.907, 8.611, 15.308], [4.34, 7.247, 19.846], [6.755, 2.041, 17.774], [10.364, 8.67, 14.956], [4.606, 8.891, 14.924]]}, "structure_after_r2SCAN": {"cell_angstrom": [10.5, 10.5, 29.0], "elements": "Si Si O O Si O Si O O O O O Si O O O Si O O O O Si O O Si O O O O O Si O O O O O O Si O O Si O O O Si O O O O O O Si O Si O O O Si O Si Si O Si Si Si Si Si O Si O Si O O O O Hf O Hf O O Hf O O Hf Hf Hf O Hf Hf O Hf O O O O O O O O Hf Hf O O O Hf Hf O Hf O O O O O Hf O O Hf Hf O O O Hf O O O O O Hf O O O Hf Hf O O O O Hf Hf Hf O O O O Al O O Al O V O O Al O Al O O Al O O V O O O O Al", "tags": "1110110010101001010011110011100110001110111001110010000001111010000001102221222211111211211112222121222122122211211222111121112111222122112121211111111111111111111111", "positions_angstrom": [[9.29, 6.868, 11.563], [1.275, 5.184, 11.114], [9.501, 7.648, 10.169], [8.092, 8.083, 7.911], [0.241, 2.915, 9.266], [9.193, 7.891, 12.804], [3.524, 4.917, 7.936], [3.116, 3.634, 6.992], [2.921, 1.168, 10.54], [4.098, 6.416, 5.445], [4.342, 5.415, 12.198], [0.769, 2.7, 6.015], [2.58, 0.588, 12.004], [2.774, 8.664, 6.414], [2.64, 6.227, 7.577], [7.49, 1.429, 9.961], [5.498, 5.743, 6.077], [0.654, 4.375, 9.86], [1.29, 6.825, 5.489], [4.812, 10.078, 6.009], [5.668, 5.767, 10.128], [4.053, 6.02, 10.579], [0.0, 5.846, 11.87], [4.943, 10.099, 10.77], [6.309, 0.128, 6.203], [5.06, 5.32, 7.583], [7.758, 7.793, 15.04], [4.919, 8.701, 13.147], [3.541, 4.766, 9.535], [6.863, 2.955, 7.646], [2.055, 2.389, 6.972], [5.034, 1.808, 9.193], [0.643, -0.065, 16.102], [10.346, 6.828, 7.83], [1.585, 2.335, 8.53], [8.13, 5.674, 8.924], [1.16, 1.156, 12.451], [5.039, 1.955, 13.254], [4.376, 3.312, 13.932], [6.619, 6.899, 6.021], [10.16, 1.836, 12.272], [10.209, 2.113, 10.616], [7.865, 6.133, 11.52], [3.594, 10.123, 8.444], [2.75, 7.057, 6.184], [2.043, 4.15, 12.227], [7.432, 3.844, 10.559], [2.705, 9.466, 11.967], [6.418, 1.572, 5.444], [9.166, 7.465, 5.589], [8.29, 2.048, 12.342], [3.431, 10.082, 6.837], [10.021, 4.987, 6.078], [7.791, 7.989, 6.303], [2.642, 0.963, 6.474], [6.151, 4.342, 5.469], [6.517, 0.387, 7.788], [4.247, 8.906, 11.682], [4.321, 7.64, 10.727], [4.149, 0.536, 9.681], [7.201, 2.424, 11.199], [9.66, 3.036, 7.999], [7.179, 5.39, 10.236], [9.029, 7.041, 8.75], [10.364, 6.546, 6.219], [6.956, 3.012, 6.013], [6.589, 1.735, 8.673], [8.534, 3.008, 5.616], [9.867, 3.431, 6.424], [2.361, 6.316, 10.895], [9.134, 7.408, 14.338], [7.341, 9.453, 5.75], [5.871, 6.972, 23.45], [8.263, 8.721, 21.443], [3.063, -0.029, 23.397], [5.517, 3.297, 18.134], [5.542, 1.722, 21.639], [9.68, -0.032, 21.928], [5.87, -0.028, 23.45], [3.014, 8.723, 21.44], [0.202, 6.798, 18.166], [4.311, 8.75, 17.964], [1.329, 2.018, 18.253], [2.929, 1.598, 19.344], [10.404, 3.434, 17.85], [7.014, 8.721, 23.027], [9.627, 8.636, 17.926], [8.037, 1.644, 19.293], [4.429, 6.972, 21.923], [6.795, 3.385, 19.636], [2.864, 8.765, 19.342], [4.175, 1.635, 17.765], [2.875, 5.511, 14.567], [5.542, 5.221, 21.638], [3.013, 1.723, 21.441], [0.621, -0.032, 23.453], [3.013, 5.225, 21.441], [5.48, 9.844, 15.796], [8.311, 3.472, 23.402], [7.932, 5.226, 19.308], [1.766, 5.219, 23.028], [5.87, 3.473, 23.452], [0.291, 8.72, 21.64], [3.683, 5.767, 17.505], [7.016, 5.221, 23.028], [1.766, 1.719, 23.028], [9.356, 3.443, 19.713], [7.015, 1.72, 23.028], [0.621, 3.47, 23.456], [3.062, 3.471, 23.396], [6.91, 7.007, 19.335], [1.192, 4.799, 18.572], [8.263, 1.723, 21.444], [5.435, 7.003, 17.802], [9.438, 5.812, 14.534], [3.063, 6.972, 23.399], [9.678, 6.969, 21.928], [4.43, 3.472, 21.924], [6.898, -0.108, 19.384], [8.22, 0.044, 15.388], [10.313, 3.304, 13.15], [2.894, 5.421, 19.334], [0.291, 5.219, 21.641], [4.231, 0.007, 19.759], [9.258, 5.279, 17.783], [9.373, 6.89, 19.836], [0.29, 1.72, 21.643], [5.46, -0.045, 17.879], [3.96, 3.533, 19.616], [1.676, 7.069, 19.548], [0.622, 6.969, 23.453], [1.767, 8.718, 23.027], [9.679, 3.469, 21.929], [0.241, 3.693, 15.862], [8.312, 6.972, 23.403], [8.312, -0.03, 23.401], [6.905, 8.73, 17.501], [8.118, 8.68, 19.263], [4.43, -0.027, 21.925], [0.292, 0.066, 18.171], [5.541, 8.722, 21.637], [9.418, -0.009, 19.783], [8.263, 5.224, 21.443], [4.902, 7.167, 15.819], [1.301, 8.652, 16.005], [1.698, -0.024, 19.673], [6.218, 1.405, 14.172], [7.946, 1.465, 14.125], [8.351, 3.108, 14.879], [3.373, 4.57, 13.256], [9.364, 1.628, 17.77], [1.317, 6.826, 16.487], [7.149, 9.213, 15.785], [9.634, 0.804, 13.586], [3.084, 6.616, 15.916], [3.733, 1.029, 13.091], [6.352, 5.08, 17.774], [9.901, 10.234, 14.914], [5.722, 2.355, 11.842], [1.608, 8.946, 17.771], [9.706, 4.048, 14.56], [2.831, 8.388, 15.228], [4.252, 6.951, 19.764], [6.677, 1.758, 17.681], [10.284, 8.455, 14.952], [4.522, 8.664, 14.82]]}, "run_times": ["melt and quench of 2 cells with the learned potential PET-MAD, 64 runs (166 atoms): 2,394 to 5,449 s each on 4 vCPUs (AMD EPYC, Intel Xeon).", "r²SCAN relaxation, 128 runs (166 atoms): 111 to 646 s each on 16 vCPUs (AMD EPYC, Intel Xeon).", "HSE06 single point, 4 runs (166 atoms): 408 to 1,117 s each on 16 vCPUs (AMD EPYC, Intel Xeon)."]}